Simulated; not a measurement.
{"formula": "Tl2Ag2TeS4", "space_group": "C2/m", "property": "refractive index and optical absorption", "method": {"name": "r²SCAN by independent particles, moved to HSE06's gap, without excitons, local fields, phonons or spin–orbit coupling", "program": "dft", "known_error": "In our tests on 54 crystals with direct gaps over 1.2 eV, it missed the refractive index measured below the gap by 3% on average, while Abbe numbers were about a quarter too high, and absorption near the edge was often only half the measured."}, "notes": ["The onsets share the error of HSE06's gap. In our tests on 80 compounds of Cu or Ag, HSE06 missed the measured gap by 0.35 eV on average, and was usually too narrow.", "Coordinates of k are in the reciprocal axes of the conventional cell.", "The remaining notes are on the crystal's structure and ground state.", "r²SCAN puts Cu's and Ag's filled d levels too high, so such a compound's gap is typically 0.6 to 1.1 eV too narrow, and can close."], "caution": "Some of these results are doubtful; see the notes after them.", "structure": {"cell": {"a": 15.36, "b": 4.037, "c": 7.594, "beta": 113.26}, "sites": [["Tl", "4i", 0.1431, 0, 0.5647], ["Ag", "4i", 0.3175, 0, 0.0356], ["Te", "2a", 0, 0, 0], ["S", "4i", 0.1916, 0, 0.1985], ["S", "4i", 0.495, 0, 0.2365]], "relaxed_in": "r²SCAN", "starting_structure": "a calculated one from the Alexandria database"}, "values": {"refractive_index_at_long_wavelengths": 3.59, "electronic_permittivity": 12.9, "refractive_index_at_589_nm": 4.67, "refractive_index_at_589_nm_by_polarisation": {"at 7° from c": 4.01, "along b": 4.69, "nearly perpendicular to the bc plane": 5.26}, "birefringence_at_long_wavelengths": 0.406, "birefringence_at_589_nm": 1.254, "abbe_number": null, "onset_of_direct_absorption_at_1_per_μm_eV": 1.08, "onset_above_band_gap_eV": 0.53, "onset_of_direct_absorption_at_10_per_μm_eV": 1.9, "direct_absorption_at_589_nm_per_μm": 31, "efficiency_of_an_ideal_solar_cell_0.5_μm_thick_by_direct_absorption_percent": 12.0}, "ground_state": {"method": "r²SCAN", "program": "dft", "energy_above_hull_meV_per_atom": 69, "magnetic_order": "none"}, "notes_on_the_results": {"notes": ["Every transition is moved up by 0.48 eV, which makes the least direct gap 0.87 eV, as in HSE06. The band gap in HSE06 is 0.55 eV, and without phonons nothing is absorbed between the two.", "The transition across r²SCAN's least direct gap, at the zone-boundary point k = (0, 0, 0.5), is forbidden or nearly so: its Kane energy 2|p|²/m is under 0.01 eV. The first transition at that point whose mean Kane energy is 1 eV or more lies 1.57 eV higher.", "Some polarisation reaches 1 per μm at 1.05 eV, and at 1.18 eV all of them do, a spread of 0.14 eV. The first polarisation lies at 37° from a and the last at 8° from c, 85° apart.", "Up to 8 eV, the mean ε₂, smoothed by 0.1 eV, has peaks of 16 at 2.3 eV and 15 at 3.0 eV.", "Light of 589 nm lies above the direct gap, so the index there is the real part of a complex one, which we haven't tested and which can change fast with the wavelength. The mean index doesn't rise from 656 nm to 486, where it is 4.61 and 3.54, so it has no Abbe number.", "Sunlight (AM1.5G) offers 64.8 mA/cm² above the band gap of 0.55 eV, of which a film 500 nm thick on a mirror, with no reflection at its front, absorbs 46.8 by direct transitions. With only the radiative loss of a perfect absorber with that gap, a film's efficiency would be 12.0%. With so indirect a gap a real film also absorbs with a phonon's help, as silicon does, and could be far more efficient. That is as uncertain as the absorption near the edge.", "The shift exceeds the gap that it corrects, so the strength of the absorption near the edge is uncertain. If p, d or f levels of Tl and Te form a band edge, spin–orbit coupling mixes them, which can brighten a weak or forbidden transition, though not one that parity forbids, and can shrink the spread between polarisations.", "Spin–orbit coupling, which is left out, narrows the band gap by 0.05 eV, but hardly changes the least direct one."]}, "run_times": {"this_property": ["HSE06 single point with band energies, 4 runs (9 atoms, 80 k-points): from 16 s (bands at 7 k-points) to 36 s (bands at 6 k-points) on 16 vCPUs, summing to 2.0 min.", "HSE06 single point (9 atoms, 80 k-points): 24 s on 16 vCPUs (Intel Xeon).", "r²SCAN single point with independent-particle optics (9 atoms, 160 k-points, 80-point k-mesh for the optics, 93 bands, k·p interpolation between the k-points): 64 s on 4 vCPUs (Intel Xeon).", "r²SCAN single point with independent-particle optics (9 atoms, 160 k-points, 1 k-point for the optics, 12 empty bands): 25 s on 4 vCPUs (Intel Xeon).", "Together these used 44 vCPU-minutes."]}}